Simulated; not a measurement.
{"property": "how strain changes a hop's barrier", "host": "zircon-type ZrSiO4", "formula": "ZrSiO4", "defect": "an interstitial S", "symbol": "S_i", "method": "Plane-wave PAW DFT, in a supercell of 180 sites with one k-point away from Γ, Gaussian smearing of 0.01 eV and no symmetry, at 0 K and without vibrations, dispersion or spin–orbit coupling. The starts are the lowest form and the highest saddle of the lowest path for long-range travel that a search with elastic bands had found in r²SCAN, without strain and with an older build. r²SCAN relaxed the atoms to 0.005 eV/Å without strain, and to 0.01 at each strain of the series. The saddle, to twice those forces, came from a minimum-mode search that tested its curvature and order once but not its ends, and was mostly followed by relaxations across that mode and our own Newton steps along it. HSE06 and PBEsol each moved the atoms again, without strain. Each method has its own lattice and elastic constants, and its cutoff's middle is 570 eV in r²SCAN, 510 eV in HSE06 and 510 eV in PBEsol. Each relaxed cell was searched for lower electronic states. A strained one starts from the unstrained structure and magnetic order, so another form may come lower under strain. Dipoles come from the stress less the perfect supercell's, averaged over the defect's own symmetry. Charged formation energies have Kumagai and Oba's correction, with r²SCAN's static permittivity and its slope in the strain. Their dipoles take the band edge's own slope, in place of the program's estimated offset. A barrier is a plain difference of energies.", "known_error": "This kind missed its check against measurements. The main methods missed five measured migration volumes, all small, by 93% of their mean size on average. Only one was in a host with a gap, germanium, where r²SCAN has the right sign but over twice the size. No saddle's anisotropy was checked. A migration volume can depend on the supercell's size, mostly in oxides and Ge. In r²SCAN a larger supercell changed 13 of 77 migration volumes by over 10% and 0.5 Å³, with a median of 19% among those. Ten of them were among the 32 in oxides, and two among the five in Ge.", "definitions": "Strain and stress are positive in tension. The conventional cell's a lies along x and its b in the plane of x and y, and tensors are listed as xx, yy, zz, yz, xz and xy. The elastic dipole is minus the formation energy's slope in the strain, with the atoms' chemical potentials fixed. The relaxation volume is that energy's slope in the pressure, where 1 Å³ is 6.24 meV/GPa. It's the crystal's change of volume at a fixed number of sites. An atom's listed neighbours are only its nearest, and may leave out bonds that are over about a tenth longer. A charged defect's values depend on where its electrons go, and have the Fermi level tied to the valence band's top unless they name the conduction band. Where a strain splits either edge, dipoles and slopes take its mean. The barrier is the saddle's energy over the lowest form's, which needn't lie beside it, and leaves out the defect's formation. The migration dipole is the saddle's less the mean over the lowest form's orientations, and a positive migration volume means that pressure raises the barrier. Under biaxial strain the crystal is a film on the named plane with a free face, and under uniaxial stress a bar along the named direction with free sides, both by linear elasticity. Slopes are for the printed orientation under each equivalent plane or direction. The series takes at each sign the one that lowers the energy most, as if the defect could turn, and does so for the form and the saddle separately, so it gives the easiest copy of this hop, which needn't be enough for long-range travel. The barrier's slopes hold only while a strain splits the lowest form's orientations by less than kT.", "notes": ["This charge needn't be the stable one at a given Fermi level.", "The series changes the barrier by more than the margin at which the search met another path's top. No such rival was strained, so at the larger strains this needn't be the barrier to travel.", "Without strain, one such path runs only along one line, or any equivalent one, and the search found none as low that spreads further."], "host_crystal": {"space_group": "I4_1/amd", "a_b_c_Å": {"r²SCAN": [6.623, 6.623, 5.988], "HSE06": [6.616, 6.616, 5.966], "PBEsol": [6.616, 6.616, 5.976]}, "volume_per_atom_Å3": {"r²SCAN": 10.94, "HSE06": 10.88, "PBEsol": 10.9}, "bulk_modulus_GPa": {"r²SCAN": 223, "HSE06": 223, "PBEsol": 217}, "elastic_constants_in_r²SCAN_GPa": {"C11": 417, "C12": 66, "C13": 154, "C33": 480, "C44": 110, "C66": 49}, "band_gap_eV": {"r²SCAN": 5.24, "HSE06": 6.49, "PBEsol": 4.7}, "gap_under_pressure_meV_per_GPa": {"r²SCAN": 27.6, "HSE06": 27.5, "PBEsol": 25.8}}, "lowest_form": {"charge": 2, "net_spin_μB": 0, "structure_in_r²SCAN": {"point_group_within_0.1_Å": "1", "in_words": "One S has 2 O at 1.55 to 1.61 Å and 1 Si at 2.28 Å, and lies 0.85 Å from a site of Si, which in the perfect crystal has 4 neighbours at a mean 1.62 Å. One O has 1 Si at 1.64 Å and 2 Zr at 2.10 to 2.18 Å, and lies 0.75 Å from a site of O, which in the perfect crystal has 3 neighbours at a mean 2.01 Å. One Si lies between the sites, with 4 O at 1.62 to 1.76 Å and 1 S at 2.28 Å. The host's other largest moves are O by 0.51 Å, O by 0.45 Å and O by 0.44 Å.", "nearest_atoms_Å": ["S 1.14 0.80 0.41", "O -0.27 -0.53 -0.95", "Si -0.87 -0.27 0.55", "O 1.57 1.30 1.81", "O 0.42 1.96 -0.45", "O -1.09 0.75 1.79", "O -0.89 -1.91 1.06", "O -2.57 -0.27 0.06", "Zr 0.37 -2.52 -1.15", "Zr 0.29 0.87 -2.54"]}, "Bader_charges_and_volumes_in_r²SCAN": "S +1.19 e and 12.2 Å³; O -1.48 e and 10.8 Å³; Si +3.26 e and 2.9 Å³; the perfect host's O -1.52 e and 13.3 Å³; the perfect host's Si +3.32 e and 2.8 Å³; the perfect host's Zr +2.77 e and 9.6 Å³", "elastic_dipole_eV": {"r²SCAN": [19.5, 10.8, 22.5, 10.5, -4.4, -0.9], "HSE06": [18.7, 10.7, 23.4, 10.7, -4.3, -0.9], "PBEsol": [17.1, 9.4, 21.9, 9.8, -4.0, -0.9]}, "relaxation_volume_Å3": {"r²SCAN": 12.0, "HSE06": 11.8, "PBEsol": 11.2}, "relaxation_volume_with_the_Fermi_level_at_the_conduction_band_Å3": {"r²SCAN": 20.8, "HSE06": 20.6, "PBEsol": 19.4}}, "saddle": {"charge": 2, "net_spin_μB": 0, "structure_in_r²SCAN": {"point_group_within_0.1_Å": "1", "in_words": "One S lies between the sites, with 2 O at 1.67 to 1.69 Å. The host's other largest moves are O by 0.44 Å, Si by 0.40 Å, O by 0.39 Å and O by 0.32 Å.", "nearest_atoms_Å": ["S 0.00 0.00 0.00", "O 0.62 -1.42 -0.63", "O -1.58 -0.26 0.53", "O 0.61 2.30 -0.38", "O 2.23 -0.17 1.17", "Si 2.15 -1.44 0.20"]}, "Bader_charges_and_volumes_in_r²SCAN": "S +0.97 e and 12.4 Å³", "elastic_dipole_eV": {"r²SCAN": [23.2, 21.0, 15.8, -5.6, 2.8, -1.1], "HSE06": [22.8, 21.5, 16.6, -5.7, 2.9, -1.2], "PBEsol": [21.0, 18.4, 15.3, -5.2, 2.5, -1.1]}, "relaxation_volume_Å3": {"r²SCAN": 14.9, "HSE06": 15.1, "PBEsol": 13.9}, "relaxation_volume_with_the_Fermi_level_at_the_conduction_band_Å3": {"r²SCAN": 23.8, "HSE06": 23.9, "PBEsol": 22.1}}, "hop": {"largest_moves_between_its_ends": "S by (-0.1, 0.4, 1.3) Å", "barrier_eV": {"r²SCAN": 1.45, "HSE06": 1.57, "PBEsol": 1.44}, "migration_dipole_eV": {"r²SCAN": [8.0, 5.8, -6.7, -5.6, 2.8, -1.1], "HSE06": [8.2, 6.8, -6.7, -5.7, 2.9, -1.2], "PBEsol": [7.7, 5.1, -6.6, -5.2, 2.5, -1.1]}, "migration_volume_Å3": {"r²SCAN": 2.9, "HSE06": 3.3, "PBEsol": 2.7}, "slopes_of_the_barrier": {"meV_per_%_of_biaxial_strain": {"(0 0 1)": {"r²SCAN": -181, "HSE06": -193, "PBEsol": -171}}, "meV_per_%_of_strain_under_uniaxial_stress": {"[1 0 0]": {"r²SCAN": -98, "HSE06": -99, "PBEsol": -94}, "[0 1 0]": {"r²SCAN": -75, "HSE06": -85, "PBEsol": -67}}}, "classical_rates_with_an_assumed_prefactor_of_1e13_per_s": {"at_400_°C": {"log10_of_hops_per_s": {"r²SCAN": 2.1, "HSE06": 1.2, "PBEsol": 2.2}, "factor_at_1_GPa_of_pressure": {"r²SCAN": 0.73, "HSE06": 0.7, "PBEsol": 0.75}, "range_of_the_methods_in_decades": 1.0}}}, "agreement_of_the_methods": "Each of the defect's volumes and slopes has 3 methods. Of the 8 that aren't close to zero, they agree on every sign, and their range is a median 8% of the largest size.", "series_in_r²SCAN": {"hydrostatic_pressure": {"volume_change_%": [-1.5, 0.0, 1.5], "pressure_GPa": [3.48, 0.0, -3.21], "lowest_form": {"mean_distance_from_S_to_its_2_nearest_O_Å": [1.58, 1.583, 1.588]}, "saddle": {"mean_distance_from_S_to_its_2_nearest_O_Å": [1.678, 1.678, 1.678]}, "barrier_eV": [1.513, 1.452, 1.391]}, "biaxial_strain_on_(0 0 1)": {"strain_%": [-2.0, -1.0, 0.0, 1.0, 2.0], "stress_GPa": [-8.51, -4.05, 0.0, 3.64, 6.89], "volume_change_per_unit_strain": 1.36, "lowest_form": {"mean_distance_from_S_to_its_2_nearest_O_Å": [1.578, 1.581, 1.583, 1.586, 1.588]}, "saddle": {"mean_distance_from_S_to_its_2_nearest_O_Å": [1.673, 1.675, 1.678, 1.68, 1.682]}, "barrier_eV": [1.805, 1.631, 1.452, 1.269, 1.085]}, "uniaxial_stress_along_[1 0 0]_unless_another_is_named": {"strain_%": [-1.0, 0.0, 1.0], "stress_GPa": [-3.81, 0.0, 3.53], "volume_change_per_unit_strain": 0.65, "lowest_form": {"direction": ["[0 1 0]", null, "[1 0 0]"], "mean_distance_from_S_to_its_2_nearest_O_Å": [1.584, 1.583, 1.586]}, "saddle": {"direction": ["[0 1 0]", null, "[1 0 0]"], "mean_distance_from_S_to_its_2_nearest_O_Å": [1.679, 1.678, 1.682]}, "barrier_eV": [1.572, 1.452, 1.399]}}, "run_times": ["r²SCAN relaxation and search for lower states of the perfect supercell, in the DFT code (180 atoms): 416 s on 8 vCPUs (AMD EPYC).", "r²SCAN relaxation and search for lower states, in the DFT code (181 atoms): 364 s on 8 vCPUs (AMD EPYC 9755).", "r²SCAN relaxations and searches for lower states under strain of the perfect supercell, in the DFT code, 4 runs (180 atoms): 612 to 976 s each on 8 vCPUs (AMD EPYC).", "r²SCAN relaxations and searches for lower states under strain, in the DFT code (181 atoms): 2,805 s on 8 vCPUs (AMD EPYC 9755).", "r²SCAN saddle search and search for lower states, in the DFT code (181 atoms): 1,559 s on 8 vCPUs (AMD EPYC 9755).", "r²SCAN saddle searches and searches for lower states under strain, in the DFT code (181 atoms): 4,832 s on 8 vCPUs (AMD EPYC 9755).", "HSE06 relaxation and search for lower states of the perfect supercell, in the DFT code (180 atoms): 40 s on one H100.", "HSE06 relaxation and search for lower states, in the DFT code (181 atoms): 48 s on one H100.", "HSE06 saddle search and search for lower states, in the DFT code (181 atoms): 44 s on one H100.", "PBEsol relaxation and search for lower states of the perfect supercell, in the DFT code (180 atoms): 130 s on 8 vCPUs (AMD EPYC).", "PBEsol relaxation and search for lower states, in the DFT code (181 atoms): 203 s on 8 vCPUs (AMD EPYC 9755).", "PBEsol saddle search and search for lower states, in the DFT code (181 atoms): 190 s on 8 vCPUs (AMD EPYC 9755)."]}